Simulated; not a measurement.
{"formula": "Ni(H2PO2)2·6H2O", "space_group": "C2/c", "property": "magnetic ground state among collinear orders", "method": {"name": "r²SCAN+rVV10", "program": "dft", "known_error": "On insulators without a U in our tests, it told rightly whether a magnet has a net moment or is an antiferromagnet in 124 of 135, missed measured ordered moments by 0.4 μB on average, and gave an order to 9 of 22 that really have none. Its competing phases and elements may have used any of our builds. Put on one zero, their energies agreed within 0.13 meV per atom in nine of ten, but about one magnetic run in fifty ended in another state."}, "notes": ["The moments are spins alone, and a site's is that within a sphere whose radius is about 0.4 of its atom's shortest bond.", "Without a U, the gap in r²SCAN+rVV10 of a compound with moments on an open d shell can be several times too narrow."], "caution": "Some of these results are doubtful; see the notes after them.", "values": {"magnetic_order": "ferromagnetic", "kind_of_order_is_decided_in_this_method": false, "net_moment_μB_per_formula_unit": 2.0, "magnetisation_T": 0.094, "site_moments_μB": {"Ni": 1.71}, "list_of_orders": [{"order": "spins opposed in all of the Ni–Ni pairs at 6.69 Å and none at 6.81 Å", "energy_meV_per_magnetic_atom": -0.1}, {"order": "spins opposed in half of the Ni–Ni pairs at 6.69 Å and half at 6.81 Å", "energy_meV_per_magnetic_atom": -0.1}, {"order": "spins opposed in all of the Ni–Ni pairs at 6.69 Å and half at 6.81 Å", "energy_meV_per_magnetic_atom": -0.1}, {"order": "spins opposed in all of the Ni–Ni pairs at 6.69 Å and all at 6.81 Å", "energy_meV_per_magnetic_atom": -0.1}, {"order": "parallel spins", "energy_meV_per_magnetic_atom": 0}]}, "structure": {"cell": {"a": 9.952, "b": 10.017, "c": 9.985, "beta": 94.14}, "sites": [["Ni", "4e", 0, 0.2225, 0.25], ["H", "8f", 0.0372, 0.176, 0.0023], ["H", "8f", 0.0525, 0.4851, 0.1926], ["H", "8f", 0.0592, 0.0329, 0.8113], ["H", "8f", 0.075, 0.2901, 0.5002], ["H", "8f", 0.128, 0.3913, 0.9324], ["H", "8f", 0.2178, 0.0453, 0.6056], ["H", "8f", 0.2546, 0.2825, 0.1831], ["H", "8f", 0.2585, 0.1723, 0.3013], ["P", "8f", 0.2237, 0.4765, -0.0021], ["O", "4e", 0, 0.0209, 0.25], ["O", "4e", 0, 0.4283, 0.25], ["O", "8f", 0.0412, 0.2092, 0.453], ["O", "8f", 0.1482, 0.4261, 0.5828], ["O", "8f", 0.1711, 0.1087, 0.9237], ["O", "8f", 0.2023, 0.2152, 0.2286]], "relaxed_in": "r²SCAN+rVV10", "starting_structure": "a measured one from the Crystallography Open Database"}, "ground_state": {"method": "r²SCAN+rVV10", "program": "dft", "energy_above_hull_meV_per_atom": 49}, "notes_on_the_results": {"notes": ["By their coarse meshes of k-points, the list's energies can be several meV off.", "The lowest orders that were compared lie within 1 meV per magnetic atom of each other, so in this method the crystal would order only below about 10 K, if at all, unless other pairs of spins couple more strongly.", "Its volume ends 7% smaller than in the measured structure from which it began. The calculation leaves out thermal and zero-point expansion.", "The magnetic order is undecided, since the lowest states are too close to rank with confidence. One of them has opposed spins and no net moment, and the values are for another.", "No state is clearly lower than this one, of those found from 11 collinear starts. The list's distances and energies, per Ni, are from rougher runs with fewer k-points, on the structure relaxed from parallel spins. With the two compared states relaxed and with the full k-points, the lowest of them lies 0.1 meV per Ni below this state, which is too little to count. The gap depends on the order: in r²SCAN+rVV10 and on the same k-points, another state, with opposed spins and no net moment, has a gap that is 0.11 eV wider. The list leaves out further states, from 0.0 up."]}}